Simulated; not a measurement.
{"film": "organosilicate glass (SiCOH) with one methyl group to each Si", "guest": "Hf", "charge": "0", "method": "Plane-wave PAW DFT in our DFT code, at Γ, in fixed periodic cells with one added atom of the guest. Many starts were proposed by a learned potential, and r²SCAN found every structure here, with a cutoff of 330 eV, coarse grids and a held total spin. Energies are single points at those structures, with a free spin and the program's search for lower electronic states, in r²SCAN, r²SCAN+rVV10 and PBEsol at 570 eV, and in HSE06 and DD-PBE0 at 510 eV. (The cutoffs are smooth, and the program's warnings quote their upper ends, 10% higher.) Another method may prefer another site, spin or path than r²SCAN's. DD-PBE0 is PBE0 with 1/ε∞ of exact exchange, here 0.47. A full shell with a wide gap was tested for a magnetic state only in r²SCAN. There is no spin–orbit coupling, and no thermal or zero-point term. A cell's highest filled and lowest empty Kohn–Sham levels are given where they lie at the guest, shifted for its images, which can put them outside the gap.", "cells": "The film is modelled by 5 periodic cells, with no surface, which were chosen from 12 for a low energy and a wide gap. Each was built from chosen groups, with no dangling bond, by Wooten, Winer and Weaire's bond switching on our own rough springs, at a chosen 1.3 g/cm³, so its chemistry is assumed, and a deposited film has more defects. The learned potential PET-MAD-S 1.6 then relaxed each, with or without a brief anneal, and kept whichever of 70 or more local disturbances lowered it, and r²SCAN+rVV10 relaxed it to zero stress. This record uses 3 of them.", "check_against_measurements": "This film and charge haven't been checked. In the method's main check, which it missed, singly charged ions' barriers in SiO₂ and As₂Se₃ were about a quarter too low. Six looser comparisons were from 56% too low to 31% too high, and four disputed or doubtful measurements were missed by factors of 2 to 9.", "known_errors": "Cells' barriers scatter by a median 21% of their mean. A missed chain leaves a barrier too high, and a missed site too low. Searched twice as hard from another seed, 11 barriers under 2.8 eV moved by a mean of 7% (37% at worst). Higher ones are usually too high: 11 moved by a mean of 12% (39% at worst), mostly downwards. The RPA, at r²SCAN's structures, differed from 113 full shells' barriers by a mean of 4%, and VASP's r²SCAN from 14 barriers by 1%. In cells four times as large, 9 barriers at charge +1 moved by a mean of 1.4%, and 3 other saddles weren't found again. Real films have rarer and deeper traps, and other defects, than a few small cells do.", "film_alone": {"atoms_in_a_cell": {"Si": 22, "C": 22, "O": 33, "H": 66}, "density_g_per_cm3": 1.5, "r²SCAN_permittivity_at_Γ_as_a_median_of_three_cells": {"static": 3.07, "optical": 2.14}, "gap_at_Γ_eV": {"r²SCAN": 6.06, "r²SCAN+rVV10": 5.91, "PBEsol": 5.47, "HSE06": 6.88, "DD-PBE0": 9.55}}, "definitions": "A cell's barrier is the highest top on the lowest chain of hops found that takes the guest from its lowest site to a site at least 10 Å away, and counts from the lowest site. The search, in r²SCAN, pulled the guest from the low sites in many directions, ran elastic bands between some of them, converged the saddles that mattered, and relaxed to both sides of each. The other methods were run only at the first site and r²SCAN's one or two highest tops, so they can miss their own highest. It's that atom's own barrier, with no field and no other defect. The charge is the whole cell's, and the barrier has no correction for its images. The film's strain energy is that of its atoms as they stand, with the guest taken away, over the untouched film. Its lasting change compares the last site with the first, each emptied and relaxed. Two of the film's atoms count as bonded up to 0.33 Å over their covalent radii's sum, unless both are Si, Ge, B or P and they share two or more N, O or C neighbours. A bond is listed as broken or made only if their distance also changes by over 0.5 Å, and a metal's contacts with metals, Si or Ge aren't listed.", "this_charge's_mean_energy_over_the_stablest_at_mid-gap_eV": {"r²SCAN": 0.0, "HSE06": 0.0}, "mean_barrier_eV": {"r²SCAN": 5.35, "r²SCAN+rVV10": 5.32, "PBEsol": 4.98, "HSE06": 5.47, "DD-PBE0": 5.68}, "methods_spread_percent_of_r²SCAN's": 13, "methods_agree_on_the_cells'_order": false, "rates": {"about": "log₁₀ of the rate a second of such a move, from each method's mean barrier, with an assumed prefactor of 10¹³ a second, no field, and the film and the charge unchanged. An error of 0.2 eV is 1.5 powers of ten at 400 °C.", "100 °C": {"r²SCAN": -59.3, "r²SCAN+rVV10": -58.9, "PBEsol": -54.3, "HSE06": -60.9, "DD-PBE0": -63.7, "r²SCAN's_slowest_and_fastest_cells": [-63.6, -53.3]}, "400 °C": {"r²SCAN": -27.1, "r²SCAN+rVV10": -26.8, "PBEsol": -24.3, "HSE06": -28.0, "DD-PBE0": -29.5, "r²SCAN's_slowest_and_fastest_cells": [-29.5, -23.8]}}, "by_cell": {"cell 1": {"search": "361 pulls (142 of them drawing together atoms of the film that had lost a bond) and 8 bands met 309 sites and 9 converged saddles, in 26,963 force calls, of which the last 8,468 gained little or nothing.", "barrier_eV": {"r²SCAN": 4.91, "r²SCAN+rVV10": 4.93, "PBEsol": 4.91, "HSE06": 4.99, "DD-PBE0": 5.29}, "r²SCAN": {"lowest_site": {"film's_bonds_changed": {"broken": {"Si–O": 4, "Si–C": 1, "C–H": 1}, "made": {"Si–H": 1, "Si–Si": 1, "Si–C": 2}}, "neighbours_Å": "O 1.93, O 1.94, O 1.95, O 2.00, O 2.41", "guest's_Bader_charge_e": 2.69, "cell's_moment_μB": 0, "film's_strain_energy_eV": 18.67, "atoms_within_3.6_Å_of_the_guest_xyz": "O -0.38 0.57 -1.81; O 1.88 0.40 0.30; O -0.95 1.10 1.30; O 0.17 -1.94 0.48; O -2.10 -1.17 -0.04; Si -1.32 -2.55 0.49; Si 2.79 0.35 1.64; Si -2.41 1.82 1.32; Si -1.23 0.87 -3.15; O -3.38 1.08 0.22; O 1.89 0.95 2.87"}, "highest_top": {"distance_from_the_lowest_site_Å": 4.9, "film's_bonds_changed_since_then": {"broken": {"Si–H": 1, "Si–Si": 1, "Si–C": 2}, "made": {"Si–O": 3, "Si–C": 1}}, "neighbours_Å": "H 1.85, O 1.89, O 2.21, O 2.69, Si 3.24", "guest's_Bader_charge_e": 1.98, "cell's_moment_μB": 0.0, "guest's_Hirshfeld_moment_μB": 0.25, "lowest_empty_level": {"over_the_film's_valence_edge_eV": 4.22, "share_on_the_guest": 0.41}, "film's_strain_energy_eV": 11.8, "atoms_within_3.6_Å_of_the_guest_xyz": "H 1.02 0.94 -1.22; O -1.84 0.25 -0.36; O -0.17 -0.76 2.06; O 2.06 0.25 1.70; Si 1.45 -1.05 2.53; Si -0.16 -3.06 -1.05; Si -3.20 0.30 0.56; H 1.57 -1.75 -2.36; H 2.06 2.69 -0.13; O -2.79 -0.40 1.97; Si -1.64 -0.92 2.95; O 1.92 -2.39 1.79; H -1.10 0.84 -3.29"}, "hops": [{"top_eV": 4.44, "top_is": "the highest point of a pull or a band, as no saddle converged", "neighbours_at_the_top_Å": "H 1.81, O 1.89, O 2.17, O 2.27, Si 2.71", "next_site_eV": 1.1, "neighbours_there_Å": "H 1.87, O 1.91, C 2.20, O 2.35, O 2.55, Si 2.76", "guest_moves_Å": 2.0, "film's_largest_move_Å": 4.2, "lesser_sites_passed": 7}, {"top_eV": 4.27, "top_is": "the highest point of a pull or a band, as no saddle converged", "neighbours_at_the_top_Å": "H 1.87, C 2.19, O 2.34, O 2.45, O 2.45, Si 2.62", "next_site_eV": 0.49, "neighbours_there_Å": "H 1.86, O 1.93, C 2.24, O 2.34, O 2.46, Si 2.67", "guest_moves_Å": 1.4, "film's_largest_move_Å": 2.9, "lesser_sites_passed": 3}, {"top_eV": 4.91, "top_is": "the highest point of a pull or a band, as no saddle converged", "neighbours_at_the_top_Å": "H 1.85, O 1.89, O 2.21, O 2.69, Si 3.24", "next_site_eV": 1.12, "neighbours_there_Å": "H 1.86, O 1.98, O 2.00, O 2.31, Si 2.72", "guest_moves_Å": 5.3, "film's_largest_move_Å": 5.8, "lesser_sites_passed": 5}, {"top_eV": 4.34, "top_is": "the highest point of a pull or a band, as no saddle converged", "neighbours_at_the_top_Å": "H 1.81, O 1.98, O 2.33, H 2.34, H 2.38, H 2.46, Si 3.00", "next_site_eV": 0.75, "neighbours_there_Å": "H 1.82, H 1.87, O 1.93, C 2.19, O 2.47", "guest_moves_Å": 4.0, "film's_largest_move_Å": 3.3, "lesser_sites_passed": 1}, {"top_eV": 4.8, "neighbours_at_the_top_Å": "H 1.84, O 1.88, H 2.05, O 2.31", "next_site_eV": 0.88, "neighbours_there_Å": "H 1.85, O 1.89, O 1.91, Si 2.76", "guest_moves_Å": 5.7, "film's_largest_move_Å": 3.8, "lesser_sites_passed": 4}, {"top_eV": 4.1, "neighbours_at_the_top_Å": "H 1.85, O 1.89, H 2.31, H 2.38, Si 2.50, O 2.53, O 2.72", "next_site_eV": 0.83, "neighbours_there_Å": "H 1.86, O 1.92, O 1.96, O 2.24", "guest_moves_Å": 2.4, "film's_largest_move_Å": 2.3}], "film's_bonds_changed_at_the_end": {"broken": {"Si–H": 1, "Si–O": 2, "Si–Si": 1, "Si–C": 1, "C–H": 1}, "made": {"Si–O": 4, "Si–C": 1, "C–H": 1}}, "lasting_change_in_the_film_eV": -1.92}}, "cell 2": {"search": "739 pulls (311 of them drawing together atoms of the film that had lost a bond) and 23 bands met 588 sites and 15 converged saddles, in 56,654 force calls, of which the last 15,265 gained little or nothing.", "barrier_eV": {"r²SCAN": 5.47, "r²SCAN+rVV10": 5.39, "PBEsol": 4.81, "HSE06": 5.62, "DD-PBE0": 5.79}, "r²SCAN": {"lowest_site": {"film's_bonds_changed": {"broken": {"Si–O": 3, "C–H": 2}, "made": {"Si–C": 2, "Si–H": 1}}, "neighbours_Å": "H 1.82, O 1.92, O 1.95, O 2.01, O 2.38", "guest's_Bader_charge_e": 2.54, "cell's_moment_μB": 0, "highest_filled_level": {"over_the_film's_valence_edge_eV": 0.08, "share_on_the_guest": 0.08}, "lowest_empty_level": {"over_the_film's_valence_edge_eV": 6.0, "share_on_the_guest": 0.51}, "film's_strain_energy_eV": 15.82, "atoms_within_3.6_Å_of_the_guest_xyz": "H -1.39 -0.95 -0.70; O 1.09 -1.57 0.23; O 0.76 0.99 -1.50; O -0.55 0.53 1.86; O -1.59 1.77 0.02; H 2.00 1.95 0.58; Si -1.70 1.64 1.70; Si 0.90 -3.08 0.78; Si 1.29 0.93 -3.04; H -2.80 -1.64 1.34"}, "highest_top": {"distance_from_the_lowest_site_Å": 2.5, "film's_bonds_changed_since_then": {"broken": {"Si–C": 1}, "made": {"Si–H": 1}}, "neighbours_Å": "O 1.96, O 1.99, O 2.25, O 2.29, C 2.31, O 2.44, H 2.60", "guest's_Bader_charge_e": 2.61, "cell's_moment_μB": 0, "lowest_empty_level": {"over_the_film's_valence_edge_eV": 4.94, "share_on_the_guest": 0.54}, "film's_strain_energy_eV": 18.71, "atoms_within_3.6_Å_of_the_guest_xyz": "O -0.88 -1.67 -0.50; O -0.67 0.63 -1.77; O 1.72 0.85 1.18; O 0.31 -1.04 2.01; C 1.97 -0.64 -1.02; O -2.37 0.44 0.35; H -1.13 2.32 0.32; H 1.93 -1.69 -0.72; H 1.60 -0.49 -2.11; H 0.53 2.67 -0.37; Si 2.82 0.63 -0.11; Si 1.32 0.14 2.65; C -0.44 3.08 -0.08; H -0.70 1.41 2.87; Si -1.87 -2.82 0.05; Si -0.69 0.35 -3.36; H 0.05 -1.94 -2.86; O 2.77 1.98 -0.96"}, "hops": [{"top_eV": 4.13, "top_is": "the highest point of a pull or a band, as no saddle converged", "neighbours_at_the_top_Å": "H 1.81, O 1.90, O 1.91, O 2.32, O 2.41, H 2.52", "next_site_eV": 0.3, "neighbours_there_Å": "O 1.92, O 1.92, O 2.01, C 2.35, H 2.56, O 2.69", "guest_moves_Å": 1.2, "film's_largest_move_Å": 3.5, "lesser_sites_passed": 1}, {"top_eV": 5.47, "top_is": "the highest point of a pull or a band, as no saddle converged", "neighbours_at_the_top_Å": "O 1.96, O 1.99, O 2.25, O 2.29, C 2.31, O 2.44, H 2.60", "next_site_eV": 0.76, "neighbours_there_Å": "O 1.90, O 1.93, O 1.94, Si 2.72", "guest_moves_Å": 1.3, "film's_largest_move_Å": 3.2, "lesser_sites_passed": 1}, {"top_eV": 4.65, "top_is": "the highest point of a pull or a band, as no saddle converged", "neighbours_at_the_top_Å": "O 1.89, O 1.89, H 2.29, H 2.51, Si 2.79, O 2.82", "next_site_eV": 1.12, "neighbours_there_Å": "O 1.91, O 1.93, O 1.96, H 2.52, H 2.59, Si 2.75", "guest_moves_Å": 2.4, "film's_largest_move_Å": 4.2}, {"top_eV": 5.27, "top_is": "the highest point of a pull or a band, as no saddle converged", "neighbours_at_the_top_Å": "O 1.90, O 1.90, H 2.20, H 2.40, Si 2.90", "next_site_eV": 1.4, "neighbours_there_Å": "O 1.93, O 1.95, C 2.17, C 2.20", "guest_moves_Å": 3.0, "film's_largest_move_Å": 3.3, "lesser_sites_passed": 3}, {"top_eV": 5.32, "top_is": "the highest point of a pull or a band, as no saddle converged", "neighbours_at_the_top_Å": "H 1.83, O 2.21, C 2.22, C 2.26, O 2.58", "next_site_eV": 1.55, "neighbours_there_Å": "H 1.83, O 1.94, O 1.94, C 2.18", "guest_moves_Å": 3.1, "film's_largest_move_Å": 4.1, "lesser_sites_passed": 5}, {"top_eV": 5.37, "top_is": "the highest point of a pull or a band, as no saddle converged", "neighbours_at_the_top_Å": "O 1.90, O 1.91, O 1.94, O 2.08, H 2.58, O 2.60", "next_site_eV": 1.86, "neighbours_there_Å": "O 1.94, O 1.96, O 2.00, O 2.01, O 2.33, O 2.76", "guest_moves_Å": 4.9, "film's_largest_move_Å": 7.4, "lesser_sites_passed": 9}], "film's_bonds_changed_at_the_end": {"broken": {"Si–O": 5, "Si–C": 1, "Si–H": 1}, "made": {"Si–O": 4, "Si–H": 1, "Si–Si": 1, "C–H": 1}}, "lasting_change_in_the_film_eV": 4.58}}, "cell 3": {"search": "387 pulls (159 of them drawing together atoms of the film that had lost a bond) and 9 bands met 341 sites and 6 converged saddles, in 29,805 force calls, of which the last 7,870 gained little or nothing.", "barrier_eV": {"r²SCAN": 5.67, "r²SCAN+rVV10": 5.63, "PBEsol": 5.22, "HSE06": 5.78, "DD-PBE0": 5.95}, "r²SCAN": {"lowest_site": {"film's_bonds_changed": {"broken": {"Si–O": 3, "C–H": 1}, "made": {"Si–C": 1, "Si–H": 1}}, "neighbours_Å": "O 1.92, O 1.93, O 1.93, Si 2.77", "guest's_Bader_charge_e": 2.4, "cell's_moment_μB": 0, "highest_filled_level": {"over_the_film's_valence_edge_eV": 1.42, "share_on_the_guest": 0.26}, "lowest_empty_level": {"over_the_film's_valence_edge_eV": 5.45, "share_on_the_guest": 0.49}, "film's_strain_energy_eV": 14.49, "atoms_within_3.6_Å_of_the_guest_xyz": "O 1.36 0.06 1.35; O -1.60 0.74 0.79; O -0.14 -1.85 -0.55; Si 0.76 1.67 -2.07; Si 2.18 1.32 2.00; Si -2.05 1.06 2.32; Si -1.36 -2.81 -1.02; O 1.65 2.63 1.17; O -2.68 -1.85 -1.01; H 0.92 -0.90 -3.28; H -0.41 -0.32 3.52"}, "highest_top": {"distance_from_the_lowest_site_Å": 2.0, "film's_bonds_changed_since_then": {"broken": {"Si–H": 1}, "made": {"Si–O": 2}}, "neighbours_Å": "H 1.81, O 1.96, O 2.39, Si 2.44, C 2.60, O 2.71", "guest's_Bader_charge_e": 1.83, "cell's_moment_μB": 0, "highest_filled_level": {"over_the_film's_valence_edge_eV": 2.96, "share_on_the_guest": 0.37}, "lowest_empty_level": {"over_the_film's_valence_edge_eV": 4.75, "share_on_the_guest": 0.51}, "film's_strain_energy_eV": 11.79, "atoms_within_3.6_Å_of_the_guest_xyz": "H -1.24 0.71 -1.12; O -0.83 -1.09 1.40; O -1.20 -1.87 -0.88; Si -0.62 2.07 1.14; C 1.02 2.39 0.00; O 0.34 1.32 2.34; H -0.05 0.08 -2.73; Si -1.93 -2.00 0.63; H 1.25 -1.16 -2.53; C 0.29 -0.93 -3.00; H 0.55 3.05 -0.74; H 1.37 3.03 0.82; Si -1.06 -2.09 -2.50; O -2.14 1.78 2.05"}, "hops": [{"top_eV": 4.25, "neighbours_at_the_top_Å": "O 1.89, O 1.92, Si 2.59, O 2.70, O 2.75", "next_site_eV": 0.55, "neighbours_there_Å": "O 1.91, O 1.99, C 2.21, O 2.46, Si 2.78", "guest_moves_Å": 1.5, "film's_largest_move_Å": 3.1, "lesser_sites_passed": 1}, {"top_eV": 5.67, "top_is": "the highest point of a pull or a band, as no saddle converged", "neighbours_at_the_top_Å": "H 1.81, O 1.96, O 2.39, Si 2.44, C 2.60, O 2.71", "next_site_eV": 2.24, "neighbours_there_Å": "H 1.84, C 2.18, C 2.19, O 2.43, Si 2.76", "guest_moves_Å": 1.6, "film's_largest_move_Å": 3.0, "lesser_sites_passed": 2}, {"top_eV": 4.36, "top_is": "the highest point of a pull or a band, as no saddle converged", "neighbours_at_the_top_Å": "H 1.86, C 2.17, O 2.18, H 2.33, O 2.64", "next_site_eV": 1.55, "neighbours_there_Å": "H 1.86, H 1.87, C 2.17, C 2.21, O 2.31, O 2.85", "guest_moves_Å": 1.5, "film's_largest_move_Å": 4.2, "lesser_sites_passed": 1}, {"top_eV": 5.32, "top_is": "the highest point of a pull or a band, as no saddle converged", "neighbours_at_the_top_Å": "H 1.84, H 1.91, O 2.18, C 2.20", "next_site_eV": 2.05, "neighbours_there_Å": "H 1.84, O 1.91, C 2.20, Si 2.71", "guest_moves_Å": 4.0, "film's_largest_move_Å": 6.2, "lesser_sites_passed": 3}, {"top_eV": 5.15, "top_is": "the highest point of a pull or a band, as no saddle converged", "neighbours_at_the_top_Å": "H 1.82, C 2.08, H 2.63", "next_site_eV": 1.68, "neighbours_there_Å": "H 1.83, H 1.86, C 2.22, C 2.23, O 2.36, O 2.45", "guest_moves_Å": 2.0, "film's_largest_move_Å": 3.2, "lesser_sites_passed": 1}, {"top_eV": 4.39, "top_is": "the highest point of a pull or a band, as no saddle converged", "neighbours_at_the_top_Å": "H 1.84, C 2.19, H 2.21, H 2.24, O 2.41, O 2.46, O 2.83", "next_site_eV": 1.67, "neighbours_there_Å": "H 1.85, O 1.91, C 2.21, O 2.25, Si 2.79, O 2.88", "guest_moves_Å": 2.3, "film's_largest_move_Å": 4.8, "lesser_sites_passed": 2}], "film's_bonds_changed_at_the_end": {"broken": {"Si–O": 1, "Si–C": 1, "Si–H": 1, "C–H": 1}, "made": {"Si–O": 3, "C–H": 1}}, "lasting_change_in_the_film_eV": -10.36}}}, "doubts": ["Some of these results are doubtful; see the notes after them."], "notes_on_the_results": {"doubts": ["At the highest top in cell 1, in r²SCAN, r²SCAN+rVV10, PBEsol and HSE06, an electron lies in the film, away from the guest.", "The highest top in cell 1 is the highest point of a pull or a band, as no saddle converged, so it's rough.", "The highest top in cell 2 is the highest point of a pull or a band, as no saddle converged, so it's rough.", "In cell 2 the guest leaves the film damaged, so a lower way probably exists, which may be a collective one.", "The highest top in cell 3 is the highest point of a pull or a band, as no saddle converged, so it's rough."]}, "run_times": ["further relaxations at one charge, in r²SCAN at the searches' cutoff, in our DFT code, 3 runs (144 atoms): 136 to 168 s each on one H100.", "a stretch of the search for hops, in r²SCAN at the searches' cutoff, in our DFT code, 7 runs (144 atoms): 354 to 3,767 s each on one H100.", "searches for saddles and their ends with a learned potential, and not DFT, 6 runs (144 atoms): 557 to 1,227 s each on one shared H100.", "single points in r²SCAN, with the search for lower states, in our DFT code, 12 runs (143 to 144 atoms): 144 to 1,427 s each on 8 vCPUs (AMD EPYC 9755).", "single points in r²SCAN, then r²SCAN+rVV10, then PBEsol, with the search for lower states, in our DFT code, 8 runs (144 atoms): 164 to 1,449 s each on 8 vCPUs (AMD EPYC 9755).", "single points in HSE06, then DD-PBE0, with the search for lower states, in our DFT code, 6 runs (144 atoms): 34 to 126 s each on one H100.", "relaxations of the film with the guest taken out, in r²SCAN at the searches' cutoff, in our DFT code, 3 runs (143 atoms): 665 to 835 s each on 4 vCPUs (AMD EPYC 9755).", "single points in HSE06, then DD-PBE0, with the search for lower states, in our DFT code, 2 runs (144 atoms): 698 to 778 s each on 16 vCPUs (AMD EPYC 9755)."]}